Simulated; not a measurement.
{"formula": "LaY3Se6", "space_group": "P2_1/m", "property": "effective masses", "method": {"name": "r²SCAN+rVV10 without spin–orbit coupling or phonons, as the bare bands' conductivity masses, averaged over each edge's carriers at 300 K", "program": "The DFT code and BoltzTraP2 26.3.1", "known_error": "In our tests against HSE06 with spin–orbit coupling, r²SCAN's mean masses were 8% off for the electrons of 12 semiconductors and 13% off for the holes of nine, which were mostly too light."}, "notes": ["A carrier's mass is the harmonic mean over directions.", "The distance to the next band is the least at one k-point, among the states within 0.1 eV of the edge."], "caution": "The crystal's structure or ground state is in some doubt; see the notes after the results.", "values": {"electron_mass_mₑ": 0.74, "electron_masses_by_direction_mₑ": {"along b": 0.43, "at 18° from the normal to the ab plane": 0.91, "at 18° from a": 1.6}, "electron_density_of_states_mass_mₑ": 0.86, "effective_density_of_conduction_states_at_300_K_per_cm3": 2e+19, "conduction_bottom_at": "Γ", "distance_to_the_next_conduction_band_eV": 0.5, "hole_mass_mₑ": 0.56, "hole_masses_by_direction_mₑ": {"at 4° from [10−1]": 0.27, "along b": 1.1, "at 5° from [101]": 1.3}, "hole_density_of_states_mass_mₑ": 0.7, "effective_density_of_valence_states_at_300_K_per_cm3": 1.5e+19, "valence_top_at": "Γ", "distance_to_the_next_valence_band_eV": 0.38}, "structure": {"cell": {"a": 11.585, "b": 4.147, "c": 11.878, "beta": 109.15}, "sites": [["La", "2e", 0.0496, 0.25, 0.196], ["Y", "2e", 0.1597, 0.25, 0.5868], ["Y", "2e", 0.4422, 0.25, 0.3339], ["Y", "2e", 0.6799, 0.25, 1], ["Se", "2e", 0.1195, 0.25, 0.9646], ["Se", "2e", 0.3917, 0.25, 0.5567], ["Se", "2e", 0.4813, 0.25, 0.1141], ["Se", "2e", 0.7342, 0.25, 0.7712], ["Se", "2e", 0.8024, 0.25, 0.2501], ["Se", "2e", 0.9163, 0.25, 0.5931]], "relaxed_in": "r²SCAN+rVV10", "starting_structure": "a calculated one from the Alexandria database"}, "ground_state": {"method": "r²SCAN+rVV10", "program": "dft", "energy_above_hull_meV_per_atom": 0, "magnetic_order": "none"}, "notes_on_the_results": {"notes": ["The remaining notes are on the crystal's structure and ground state.", "At its size, the gap in r²SCAN+rVV10 is typically 20 to 40% too narrow, by our tests, and can be under half the real one."]}, "run_times": {"this_property": ["r²SCAN+rVV10 single point with band energies, 6 runs (20 atoms, 18 k-points): from 14 s (bands at 30 k-points) to 87 s (bands at 320 k-points) on 16 vCPUs (AMD EPYC), summing to 5.6 min.", "BoltzTraP2, band interpolation and Boltzmann transport (20 atoms, 4 bands, 628 irreducible k-points): 12 s on 4 vCPUs (AMD EPYC).", "Together these used 90 vCPU-minutes."]}}